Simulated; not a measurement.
{"series": "The ions of WF₃₋ₙClₙ, in the gas", "what_changes": "the number of F ligands that Cl replaces, n", "about": "These values are gathered from the members' own records, and the series may have further members that aren't given here. A pair of members is compared in the methods that have both. The methods disagree on it if two put it in opposite orders, each by more than any stated margin, and it's otherwise too close to tell if one is within that margin. Signs are counted likewise. A percentage is null where the mean size is within the margin. Agreement between methods doesn't show that they're right.", "quantities": [{"quantity": "the vertical ionisation energy, in eV", "methods_and_checks": ["Single points in PySCF, in a triple-zeta basis with diffuse functions (quadruple zeta for CCSD(T)), on ωB97X-D3(BJ) structures, with a shared spin–orbit shift and, unless the value is vertical, zero-point energy. A member may never have been made. The check that follows covers only the members that are marked as within it. On 24 measured vertical ionisation energies of transition metals' compounds (d⁰ and d¹⁰ halides and oxides, metallocenes and two carbonyls), ωB97M-V is off by a mean of 0.22 eV (2.3%), which passes the limit of 5% that was set beforehand, as do its trends."], "members": [{"member": "WF3", "note": "The doublet of WF3 lies too close to its quartet to be sure of its spin.", "ωB97M-V": 9.07, "PBE0-D3(BJ)": 9.12, "r²SCAN-D4": 8.92, "B2GP-PLYP-D3(BJ)": 9.0, "CCSD(T)": 9.04}, {"member": "WF2Cl", "ωB97M-V": 8.82, "PBE0-D3(BJ)": 8.84, "r²SCAN-D4": 8.65, "B2GP-PLYP-D3(BJ)": 8.73, "CCSD(T)": 8.78}, {"member": "WFCl2", "ωB97M-V": 8.66, "PBE0-D3(BJ)": 8.63, "r²SCAN-D4": 8.44, "B2GP-PLYP-D3(BJ)": 8.52, "CCSD(T)": 8.59}, {"member": "WCl3", "ωB97M-V": 8.54, "PBE0-D3(BJ)": 8.47, "r²SCAN-D4": 8.28, "B2GP-PLYP-D3(BJ)": 8.34, "CCSD(T)": 8.43}], "agreement": {"margin": 0.05, "all methods": {"on_each_member's_sign": {"agree": 4, "disagree": 0}, "on_each_pair's_order": {"agree": 6, "disagree": 0}}, "PBE0-D3(BJ) against ωB97M-V": {"on_each_member's_sign": {"agree": 4, "disagree": 0}, "on_each_pair's_order": {"agree": 6, "disagree": 0}, "mean_difference": -0.0075, "mean_absolute_difference_as_percent_of_the_mean_size": 0.5, "mean_absolute_difference_in_changes_between_members_as_percent_of_their_mean_size": 23.4}, "r²SCAN-D4 against ωB97M-V": {"on_each_member's_sign": {"agree": 4, "disagree": 0}, "on_each_pair's_order": {"agree": 6, "disagree": 0}, "mean_difference": -0.2, "mean_absolute_difference_as_percent_of_the_mean_size": 2.3, "mean_absolute_difference_in_changes_between_members_as_percent_of_their_mean_size": 21.7}, "B2GP-PLYP-D3(BJ) against ωB97M-V": {"on_each_member's_sign": {"agree": 4, "disagree": 0}, "on_each_pair's_order": {"agree": 6, "disagree": 0}, "mean_difference": -0.125, "mean_absolute_difference_as_percent_of_the_mean_size": 1.4, "mean_absolute_difference_in_changes_between_members_as_percent_of_their_mean_size": 25.1}, "CCSD(T) against ωB97M-V": {"on_each_member's_sign": {"agree": 4, "disagree": 0}, "on_each_pair's_order": {"agree": 6, "disagree": 0}, "mean_difference": -0.0625, "mean_absolute_difference_as_percent_of_the_mean_size": 0.7, "mean_absolute_difference_in_changes_between_members_as_percent_of_their_mean_size": 15.4}}}, {"quantity": "the adiabatic ionisation energy, in eV", "methods_and_checks": ["Single points in PySCF, in a triple-zeta basis with diffuse functions (quadruple zeta for CCSD(T)), on ωB97X-D3(BJ) structures, with a shared spin–orbit shift and, unless the value is vertical, zero-point energy. A member may never have been made. Each ion has the lowest form that any start reached. Other isomers weren't searched for, and may lie lower. The check that follows covers only the members that are marked as within it. On 23 measured adiabatic ionisation energies of transition metals' compounds (small oxides, carbonyls, Cp compounds and three monofluorides), ωB97M-V is off by a mean of 0.22 eV (2.9%), which passes the limit of 5% that was set beforehand, as do its trends."], "members": [{"member": "WF3", "note": "The methods disagree on the spin of WF3⁺: the triplet is lower in PBE0-D3(BJ) and B2GP-PLYP-D3(BJ), by up to 0.09 eV. The relaxed WF3⁺ is taken as the singlet in every method. The spin–orbit shift, which is only rough for a transition metal's ions, is 0.30 eV for this value. Its own record has more doubts.", "ωB97M-V": 8.37, "PBE0-D3(BJ)": 8.52, "r²SCAN-D4": 8.28, "B2GP-PLYP-D3(BJ)": 8.43, "CCSD(T)": 8.51}, {"member": "WF2Cl", "note": "The singlet of WF2Cl⁺ lies too close to its triplet to be sure of its spin.", "ωB97M-V": 8.41, "PBE0-D3(BJ)": 8.39, "r²SCAN-D4": 8.25, "B2GP-PLYP-D3(BJ)": 8.33, "CCSD(T)": 8.41}, {"member": "WFCl2", "note": "The singlet of WFCl2⁺ lies too close to its triplet to be sure of its spin.", "ωB97M-V": 8.34, "PBE0-D3(BJ)": 8.28, "r²SCAN-D4": 8.13, "B2GP-PLYP-D3(BJ)": 8.21, "CCSD(T)": 8.32}, {"member": "WCl3", "note": "The singlet of WCl3⁺ lies too close to its triplet to be sure of its spin.", "ωB97M-V": 8.31, "PBE0-D3(BJ)": 8.22, "r²SCAN-D4": 8.07, "B2GP-PLYP-D3(BJ)": 8.13, "CCSD(T)": 8.25}], "agreement": {"margin": 0.05, "all methods": {"on_each_member's_sign": {"agree": 4, "disagree": 0}, "on_each_pair's_order": {"agree": 3, "disagree": 0, "too_close_to_tell": 3}}, "PBE0-D3(BJ) against ωB97M-V": {"on_each_member's_sign": {"agree": 4, "disagree": 0}, "on_each_pair's_order": {"agree": 3, "disagree": 0, "too_close_to_tell": 3}, "mean_difference": -0.005, "mean_absolute_difference_as_percent_of_the_mean_size": 1.0, "mean_absolute_difference_in_changes_between_members_as_percent_of_their_mean_size": 230.3}, "r²SCAN-D4 against ωB97M-V": {"on_each_member's_sign": {"agree": 4, "disagree": 0}, "on_each_pair's_order": {"agree": 3, "disagree": 0, "too_close_to_tell": 3}, "mean_difference": -0.175, "mean_absolute_difference_as_percent_of_the_mean_size": 2.1, "mean_absolute_difference_in_changes_between_members_as_percent_of_their_mean_size": 151.5}, "B2GP-PLYP-D3(BJ) against ωB97M-V": {"on_each_member's_sign": {"agree": 4, "disagree": 0}, "on_each_pair's_order": {"agree": 3, "disagree": 0, "too_close_to_tell": 3}, "mean_difference": -0.0825, "mean_absolute_difference_as_percent_of_the_mean_size": 1.3, "mean_absolute_difference_in_changes_between_members_as_percent_of_their_mean_size": 233.3}, "CCSD(T) against ωB97M-V": {"on_each_member's_sign": {"agree": 4, "disagree": 0}, "on_each_pair's_order": {"agree": 3, "disagree": 0, "too_close_to_tell": 3}, "mean_difference": 0.015, "mean_absolute_difference_as_percent_of_the_mean_size": 0.7, "mean_absolute_difference_in_changes_between_members_as_percent_of_their_mean_size": 187.9}}}, {"quantity": "the adiabatic electron affinity, in eV", "methods_and_checks": ["Single points in PySCF, in a triple-zeta basis with diffuse functions (quadruple zeta for CCSD(T)), on ωB97X-D3(BJ) structures, with a shared spin–orbit shift and, unless the value is vertical, zero-point energy. A member may never have been made. Each ion has the lowest form that any start reached. Other isomers weren't searched for, and may lie lower. The check that follows covers only the members that are marked as within it. On 36 measured adiabatic electron affinities of transition metals' compounds (mostly oxides and carbonyls, with only two halides), ωB97M-V is off by a mean of 0.20 eV (9.8%), which passes the limit of 12% that was set beforehand, as do its trends."], "members": [{"member": "WF3", "note": "The doublet of WF3 lies too close to its quartet to be sure of its spin.", "ωB97M-V": 1.26, "PBE0-D3(BJ)": 1.09, "r²SCAN-D4": 1.11, "B2GP-PLYP-D3(BJ)": 1.25, "CCSD(T)": 1.31}, {"member": "WF2Cl", "ωB97M-V": 1.35, "PBE0-D3(BJ)": 1.17, "r²SCAN-D4": 1.19, "B2GP-PLYP-D3(BJ)": 1.35, "CCSD(T)": 1.4}, {"member": "WFCl2", "note": "The triplet of WFCl2⁻ lies too close to its quintet to be sure of its spin.", "ωB97M-V": 1.49, "PBE0-D3(BJ)": 1.46, "r²SCAN-D4": 1.42, "B2GP-PLYP-D3(BJ)": 1.42, "CCSD(T)": 1.52}, {"member": "WCl3", "ωB97M-V": 1.84, "PBE0-D3(BJ)": 1.79, "r²SCAN-D4": 1.73, "B2GP-PLYP-D3(BJ)": 1.74, "CCSD(T)": 1.85}], "agreement": {"margin": 0.05, "all methods": {"on_each_member's_sign": {"agree": 4, "disagree": 0}, "on_each_pair's_order": {"agree": 6, "disagree": 0}}, "PBE0-D3(BJ) against ωB97M-V": {"on_each_member's_sign": {"agree": 4, "disagree": 0}, "on_each_pair's_order": {"agree": 6, "disagree": 0}, "mean_difference": -0.108, "mean_absolute_difference_as_percent_of_the_mean_size": 7.2, "mean_absolute_difference_in_changes_between_members_as_percent_of_their_mean_size": 30.3}, "r²SCAN-D4 against ωB97M-V": {"on_each_member's_sign": {"agree": 4, "disagree": 0}, "on_each_pair's_order": {"agree": 6, "disagree": 0}, "mean_difference": -0.123, "mean_absolute_difference_as_percent_of_the_mean_size": 8.2, "mean_absolute_difference_in_changes_between_members_as_percent_of_their_mean_size": 16.5}, "B2GP-PLYP-D3(BJ) against ωB97M-V": {"on_each_member's_sign": {"agree": 4, "disagree": 0}, "on_each_pair's_order": {"agree": 6, "disagree": 0}, "mean_difference": -0.045, "mean_absolute_difference_as_percent_of_the_mean_size": 3.0, "mean_absolute_difference_in_changes_between_members_as_percent_of_their_mean_size": 19.1}, "CCSD(T) against ωB97M-V": {"on_each_member's_sign": {"agree": 4, "disagree": 0}, "on_each_pair's_order": {"agree": 6, "disagree": 0}, "mean_difference": 0.035, "mean_absolute_difference_as_percent_of_the_mean_size": 2.4, "mean_absolute_difference_in_changes_between_members_as_percent_of_their_mean_size": 7.4}}}, {"quantity": "the peak of the total cross section for ionisation by electrons, in Å²", "methods_and_checks": ["The binary-encounter-Bethe (BEB) model, on PySCF's Hartree–Fock orbitals with its threshold moved to DFT's ionisation energy, or on G₀W₀'s levels from ωB97X-D3(BJ). Both have core potentials beyond Ne. On 1 measured peak cross section of a transition metal's compound, BEB on Hartree–Fock's levels is off by 0.30 Å² (2.0%), but that is too few to judge."], "members": [{"member": "WF3", "note": "The doublet of WF3 lies too close to its quartet to be sure of its spin.", "BEB on Hartree–Fock's levels": 7.23, "BEB on G₀W₀'s levels": 8.54}, {"member": "WF2Cl", "BEB on Hartree–Fock's levels": 9.03, "BEB on G₀W₀'s levels": 10.7}, {"member": "WFCl2", "BEB on Hartree–Fock's levels": 11.2, "BEB on G₀W₀'s levels": 13.0}, {"member": "WCl3", "BEB on Hartree–Fock's levels": 13.7, "BEB on G₀W₀'s levels": 15.6}], "agreement": {"BEB on G₀W₀'s levels against BEB on Hartree–Fock's levels": {"on_each_member's_sign": {"agree": 4, "disagree": 0}, "on_each_pair's_order": {"agree": 6, "disagree": 0}, "mean_difference": 1.67, "mean_absolute_difference_as_percent_of_the_mean_size": 16.2, "mean_absolute_difference_in_changes_between_members_as_percent_of_their_mean_size": 8.8}}}, {"quantity": "the mean static electronic polarisability, in Å³", "methods_and_checks": ["ωB97M-V without its VV10 term, in PySCF, with all electrons in x2c-TZVPPall and diffuse functions. The polarisability is the electronic part alone, from the dipole in small static fields. The check that follows covers only the members that are marked as within it. On 16 measured polarisabilities (of hydrides, halides, three metallocenes and OsO4), ωB97M-V is off by a mean of 0.31 Å³ (3.6%), which passes the limit of 6% that was set beforehand, as do its trends."], "members": [{"member": "WF3", "note": "The doublet of WF3 lies too close to its quartet to be sure of its spin.", "ωB97M-V": 5.88}, {"member": "WF2Cl", "ωB97M-V": 7.91}, {"member": "WFCl2", "ωB97M-V": 10.1}, {"member": "WCl3", "ωB97M-V": 12.3}]}]}